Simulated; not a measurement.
{"formula": "TiRhBi", "space_group": "F-43m", "property": "lattice thermal conductivity", "of": {"temperature_K": 300}, "method": {"name": "the phonons' Boltzmann equation with three-phonon, four-phonon and isotope scattering, and wave-like tunnelling between branches, on forces from r²SCAN", "program": "The DFT code, phono3py 4.13 and FourPhonon 1.3, with our own scripts for the force constants", "known_error": "In our test of r²SCAN near 300 K on 44 crystals that are bonded in three dimensions, it lay typically 13% above single crystals' measured values and 50% above polycrystals', and one in ten was off by a factor of 2."}, "notes": ["The conductivity is a mean over directions, for the perfect lattice as it is at 0 K, whether or not that survives to this temperature.", "The force constants were fitted to the forces in 78 randomly displaced supercells, with Born charges found by perturbation theory with r²SCAN.", "The strongest bonds set the cubic forces' share, which says little of a loosely held atom.", "The carriers' medians are weighted by the heat that each mode carries, and that of the free path needn't be the product of the other two. These medians follow whichever modes still carry the heat, so more scattering can raise them.", "Branches are counted from the lowest at each wavevector.", "The phonons' mesh has 4,913 wavevectors, and a listed mode's share of the heat is that of all its equivalent wavevectors together. The modes nearest Γ also stand for the longer waves that the mesh misses, so their shares, and those of the lowest frequencies, depend on the mesh.", "The grains' walls are taken to scatter every phonon.", "The crystal is taken as perfectly ordered, and any mixing of its elements on one kind of site, as in a solid solution, would usually lower the conductivity, and greatly if their masses differ widely.", "Wavevectors q are in the reciprocal axes of the conventional cell.", "The vibrations are calculated without spin–orbit coupling, which can shift them with such heavy atoms."], "caution": "The crystal's structure or ground state is in some doubt; see the notes after the results.", "structure": {"cell": {"a": 6.231}, "sites": [["Ti", "4a", 0, 0, 0], ["Rh", "4c", 0.25, 0.25, 0.25], ["Bi", "4b", 0.5, 0.5, 0.5]], "relaxed_in": "r²SCAN", "starting_structure": "a calculated one from the Open Quantum Materials Database"}, "values": {"conductivity_W_per_m_K": 12, "isotopically_pure_conductivity_W_per_m_K": 12, "conductivity_in_100_nm_grains_W_per_m_K": 6.3, "frequency_below_which_heat_is_carried_in_100_nm_grains_cm-1": {"50%": 65, "90%": 164}, "percent_of_heat_by_the_lowest_three_branches_in_100_nm_grains": 90, "lattice_thermal_diffusivity_mm2_per_s": 6.4, "isochoric_heat_capacity_MJ_per_m3_K": 1.94, "heat_carriers": {"median_free_path_nm": 84, "median_speed_km_per_s": 2.1, "median_lifetime_ps": 36, "percent_of_heat_capacity_that_carries_half_the_heat": 1.4}, "frequency_below_which_heat_is_carried_cm-1": {"50%": 56, "90%": 93}, "percent_of_heat_by_frequency_cm-1": {"0 to 20": 12, "20 to 40": 21, "40 to 60": 23, "60 to 80": 25, "80 to 100": 10, "100 to 120": 3, "120 to 140": 0, "140 to 160": 0, "160 to 180": 2, "over 180": 4}, "percent_of_heat_by_branch": {"1": 24, "2": 33, "3": 37, "4": 1, "5": 0, "6": 1, "7 to 9": 2}, "modes_that_carry_the_most_heat": [{"branch": 3, "at": "q = (1/17, 1/17, 1/17)", "equivalent_wavevectors": 8, "frequency_cm-1": 25, "speed_km_per_s": 4.5, "lifetime_ps": 220, "percent_of_heat": 7.2}, {"branch": 2, "at": "q = (1/17, 1/17, 1/17)", "equivalent_wavevectors": 8, "frequency_cm-1": 12, "speed_km_per_s": 2.1, "lifetime_ps": 390, "percent_of_heat": 3.0}, {"branch": 1, "at": "q = (1/17, 1/17, 1/17)", "equivalent_wavevectors": 8, "frequency_cm-1": 12, "speed_km_per_s": 2.1, "lifetime_ps": 390, "percent_of_heat": 3.0}, {"branch": 3, "at": "q = (5/17, 3/17, 1/17)", "equivalent_wavevectors": 48, "frequency_cm-1": 77, "speed_km_per_s": 3.3, "lifetime_ps": 36, "percent_of_heat": 2.4}, {"branch": 3, "at": "q = (4/17, 2/17, 0)", "equivalent_wavevectors": 24, "frequency_cm-1": 60, "speed_km_per_s": 3.9, "lifetime_ps": 50, "percent_of_heat": 2.4}, {"branch": 3, "at": "q = (3/17, 1/17, 1/17)", "equivalent_wavevectors": 24, "frequency_cm-1": 46, "speed_km_per_s": 4.2, "lifetime_ps": 36, "percent_of_heat": 2.2}, {"branch": 3, "at": "q = (4/17, 2/17, 2/17)", "equivalent_wavevectors": 24, "frequency_cm-1": 66, "speed_km_per_s": 3.7, "lifetime_ps": 46, "percent_of_heat": 2.0}, {"branch": 2, "at": "q = (2/17, 2/17, 0)", "equivalent_wavevectors": 12, "frequency_cm-1": 20, "speed_km_per_s": 2.2, "lifetime_ps": 210, "percent_of_heat": 1.9}], "heat_capacity_weighted_anharmonic_linewidth_percent_of_frequency": 0.64, "cubic_forces_at_classical_thermal_displacements_percent_of_harmonic": 16, "four_phonon_percent_of_heat_carrying_phonons_scattering": 9, "tunnelling_percent_of_conductivity": 0}, "ground_state": {"method": "r²SCAN", "program": "dft", "energy_above_hull_meV_per_atom": 0, "magnetic_order": "none"}, "notes_on_the_results": {"notes": ["The conductivity would be 11% higher without four-phonon scattering, and 3% lower in the relaxation-time approximation.", "Our own correction for the longest sound waves, which phono3py's mesh samples poorly, gives 9% of the conductivity.", "By the fitted force constants, the lowest optical mode at Γ is 179 cm⁻¹, with 41% of its kinetic energy on Bi, 31% on Rh and 28% on Ti; and the lowest mode of the waves that double the cell, at X, is 63 cm⁻¹, moving the atoms mostly across the wavevector, with 67% of its kinetic energy on Bi and 28% on Rh. A mode can be low because its atoms are heavy, so these shares needn't show which atom is held most loosely.", "A separate calculation of its harmonic spectrum, by frozen waves, found no imaginary mode at its own wavevectors.", "The remaining notes are on the crystal's structure and ground state.", "Spin–orbit coupling narrows the gap in r²SCAN little, if at all. In our tests on such compounds of Pb, Bi or Po, that gap was typically 20 to 30% narrower than HSE06's, which may itself be too wide."]}, "run_times": {"this_property": ["Drawing of randomly displaced supercells: 1 s on 4 vCPUs (Intel Xeon).", "r²SCAN single point, 74 runs: from 14 s (18 atoms, 18 k-points) to 34 s (24 atoms, 24 k-points) on 4 vCPUs (AMD EPYC), summing to 29 min.", "r²SCAN single point, 8 runs (30 atoms): from 10 s (16 k-points) to 17 s (36 k-points) on 16 vCPUs (AMD EPYC), summing to 1.8 min.", "r²SCAN DFPT permittivity and Born charges with their ground state (3 atoms, 6×6×6 k-mesh, further k-points of its own for the field's response): 9 s on 4 vCPUs (AMD EPYC).", "phono3py and FourPhonon, phonon Boltzmann transport with three-phonon scattering and randomly sampled four-phonon processes, after a fit of force constants to given forces (3 atoms, 4,913 three-phonon q-points): 80 s on 16 vCPUs (AMD EPYC).", "Together these used 2.8 vCPU-hours."]}}